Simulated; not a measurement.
{"formula": "Sr2CdAsP", "space_group": "Cmc2_1", "property": "effective masses", "method": {"name": "r²SCAN+rVV10 without spin–orbit coupling or phonons, as the bare bands' conductivity masses, averaged over each edge's carriers at 300 K", "program": "The DFT code and BoltzTraP2 26.3.1", "known_error": "In our tests against HSE06 with spin–orbit coupling, r²SCAN's mean masses were 8% off for the electrons of 12 semiconductors and 13% off for the holes of nine, which were mostly too light."}, "notes": ["A carrier's mass is the harmonic mean over directions.", "The distance to the next band is the least at one k-point, among the states within 0.1 eV of the edge."], "caution": "The crystal's structure or ground state is in some doubt; see the notes after the results.", "structure": {"cell": {"a": 4.378, "b": 16.57, "c": 7.619}, "sites": [["Sr", "4a", 0, 0.0375, 0], ["Sr", "4a", 0, 0.2069, 0.3516], ["Cd", "4a", 0, 0.4032, 0.1574], ["As", "4a", 0, 0.4358, 0.7955], ["P", "4a", 0, 0.1741, 0.7447]], "relaxed_in": "r²SCAN+rVV10", "starting_structure": "a calculated one, made by putting other elements into a structure from the Materials Project or the Crystallography Open Database and relaxing it with the learned potential PET-OMat"}, "values": {"electron_mass_mₑ": 0.18, "electron_masses_by_direction_mₑ": {"along b": 0.17, "along c": 0.17, "along a": 0.22}, "electron_density_of_states_mass_mₑ": 0.17, "effective_density_of_conduction_states_at_300_K_per_cm3": 1.8e+18, "conduction_bottom_at": "Γ", "distance_to_the_next_conduction_band_eV": 0.71, "hole_mass_mₑ": 0.49, "hole_masses_by_direction_mₑ": {"along a": 0.22, "along b": 0.98, "along c": 1.5}, "hole_density_of_states_mass_mₑ": 0.63, "effective_density_of_valence_states_at_300_K_per_cm3": 1.2e+19, "valence_top_at": "Γ", "distance_to_the_next_valence_band_eV": 0.12}, "ground_state": {"method": "r²SCAN+rVV10", "program": "dft", "energy_above_hull_meV_per_atom": 0, "magnetic_order": "none"}, "notes_on_the_results": {"notes": ["The remaining notes are on the crystal's structure and ground state.", "At its size, the gap in r²SCAN+rVV10 is typically 20 to 40% too narrow, by our tests, and can be under half the real one."]}, "run_times": {"this_property": ["r²SCAN+rVV10 single point with band energies (10 atoms, 40 k-points, bands at 45 k-points): 21 s on 4 vCPUs (AMD EPYC).", "r²SCAN+rVV10 single point with band energies, 5 runs (10 atoms, 40 k-points): from 14 s (bands at 178 k-points) to 21 s (bands at 320 k-points) on 16 vCPUs, summing to 87 s.", "BoltzTraP2, band interpolation and Boltzmann transport (10 atoms, 6 bands, 496 irreducible k-points): 13 s on 4 vCPUs (Intel Xeon).", "Together these used 25 vCPU-minutes."]}}